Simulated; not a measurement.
{"formula": "CaMg14Zr", "space_group": "P-6m2", "property": "plasma frequency and Fermi velocity", "method": {"name": "r²SCAN", "program": "The DFT code and BoltzTraP2 26.3.1", "known_error": "In our tests on 28 metals, its plasma frequencies missed the measured ones by 13% in the median and were mostly too high, most of all in the magnets Fe and FeSn, at 1.7 and 2.6 times the measured."}, "notes": ["BoltzTraP2 interpolated the bands from 308 irreducible k-points. The sums over the Fermi surface are at 300 K, without spin–orbit coupling. The plasma frequency is Drude's, unscreened. All electrons are taken to have one mean free path λ, which isn't calculated. Correlations that make electrons heavier are left out."], "caution": "The crystal's structure or ground state is in some doubt; see the notes after the results.", "values": {"plasma_frequency_eV": 3.41, "rms_fermi_velocity_1e5_m_per_s": 4.45, "resistivity_times_mean_free_path_1e-16_ohm_m2": 20.8, "lowest_plasma_frequency_eV": 3.06, "highest_plasma_frequency_eV": 3.57, "resistivity_times_mean_free_path_along_best_axis_1e-16_ohm_m2": 19.9, "resistivity_times_mean_free_path_along_worst_axis_1e-16_ohm_m2": 22.8}, "structure": {"cell": {"a": 6.515, "c": 10.268}, "sites": [["Ca", "1a", 0, 0, 0], ["Mg", "2h", "1/3", "2/3", 0.2476], ["Mg", "3j", 0.5041, 0.4959, 0], ["Mg", "3k", 0.5014, 0.4986, 0.5], ["Mg", "6n", 0.8331, 0.1669, 0.2583], ["Zr", "1b", 0, 0, 0.5]], "relaxed_in": "r²SCAN", "starting_structure": "a calculated one from the Alexandria database"}, "ground_state": {"method": "r²SCAN", "program": "dft", "energy_above_hull_meV_per_atom": 65, "magnetic_order": "none"}, "notes_on_the_results": {"notes": ["The plasma frequency is 3.57 eV in the ab plane and 3.06 along c, with a root mean square of 3.41. On their own k-mesh, these sums have 0.53 states per eV and atom at the Fermi level.", "The resistivity times λ is 19.9 × 10⁻¹⁶ Ω m² in the ab plane and 22.8 along c, with a harmonic mean of 20.8.", "The remaining notes are on the crystal's structure and ground state.", "Learned potentials relaxed some other structures of this formula and put them higher, and DFT didn't calculate them, so one may still be lower."]}, "run_times": {"this_property": ["r²SCAN single point with band energies, 7 runs (16 atoms, 144 k-points): from 10 s (bands at 24 k-points) to 1.9 min (bands at 320 k-points) on 16 vCPUs, summing to 6.3 min.", "BoltzTraP2, band interpolation and Boltzmann transport, 4 runs (16 atoms, 8 bands): from 4 s (24 irreducible k-points) to 7 s (120 irreducible k-points) on 4 vCPUs (AMD EPYC), summing to 22 s.", "Together these used 1.7 vCPU-hours."]}}